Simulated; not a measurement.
{"material": "I4₁md TaAs(001) on Fm-3m NdTe(100)", "family": "joints between two conductors", "design": {"substrate": "NdTe", "film": "TaAs", "fit": 1}, "method": "One abrupt interface between two stoichiometric slabs in vacuum, at 0 K, with the film strained to the substrate. Indices are on the axes of each space group's standard setting. Each crystal was relaxed beforehand in r²SCAN+rVV10 in VASP. The learned potential PET-MAD ranked its faces and endings, and with D3 chose the arrangement, and but for magnetic metals and some other magnets set the film's thinning and inner displacements and each slab's far face, which DFT holds as they are. On earlier builds of our DFT code (PAW, 480 eV, dipole correction), r²SCAN+rVV10 first relaxed up to 6 Å on each side of the interface, and the same atoms of each slab alone, for up to three pairs of endings. The reported pair is the one that then had the highest work of separation less the cost of its two cuts, which is the potential's less what the bare slabs gain in DFT. The (001) of TaAs is cut with its metal outermost. Wherever its bare slab's outer plane isn't yet wholly of As, the method starts that slab again with its outer bilayer slid and turned over, so that each Ta lies over an atom of As in the next bilayer, and each As over one of Ta. The film is then joined to the substrate again. PET-MAD, with D3, tries 48 placings of the two relaxed slabs as rigid bodies, and r²SCAN+rVV10 relaxes the best. That cell ends 1.11 J/m² below the first, so it's reported, and its positions from the learned potential are that placing's. In the reported joined cell, TaAs's outer plane is wholly of As. The other bare slab is the search's own, and may not be its lowest.", "check_against_measurements": {"summary": "The works were compared with published values for 30 pairs. The 6 pairs of solid elements, whose values rest on estimated surface energies, were 0.27 J/m² off (root mean square), but the 24 of a metal on a carbide, nitride or boride, mostly measured as liquid drops and then raised by 28% (the median by which the solid metals' calculated surface energies exceed their liquids' measured surface tensions), were 1.3 J/m² too high on average, and their differences hardly beat predicting none (1.15 against 1.26 J/m²). The work functions of 41 faces, nearly all of elements, were 0.31 eV off, and 0.11 eV too low on average. Works between other compounds, and the distance, are unchecked. About a fifth of the library was added after this comparison: most of its magnets, ordered alloys and semimetals, every crystal of over 24 atoms, and those with Pr, Nd or a noble gas.", "properties": {"work of separation": {"bar": "missed, with an error in a change of 1.18 J/m², against a bar of 0.45 and 1.44 for predicting no change", "least_change_taken_as_resolved": "1.45 J/m²"}, "contact potential": {"bar": "missed, with an error in a change of 0.41 eV, against a bar of 0.30 and 0.82 for predicting no change", "least_change_taken_as_resolved": "0.45 eV"}}}, "warnings": ["Nothing tests how far the two crystals would react in time, or whether this interface could be grown. Other faces, endings or oxygen contents can give very different values."], "caution": "Some of these results are doubtful; see the notes after them.", "substrate": {"formula": "NdTe", "space_group": "Fm-3m", "lattice_lengths_A": [6.339, 6.339, 6.339], "face": "(100)", "cells_in_the_ending": 1, "outer_planes_before_relaxing": "NdTe, NdTe at 3.2 Å", "on_the_relaxed_bare_face": "each element's outermost atom lies at a depth of 0.0 Å for Te and 0.5 Å for Nd", "bare_work_function_eV": 3.06}, "film": {"formula": "TaAs", "space_group": "I4_1md", "lattice_lengths_A": [3.437, 3.437, 11.67], "face": "(001)", "cells_in_the_ending": 1, "outer_planes_before_relaxing": "Ta, As at 1.0 Å, Ta at 2.9 Å", "on_the_relaxed_bare_face": "each element's outermost atom lies at a depth of 0.0 Å for As and 1.1 Å for Ta", "note": "The lattice lengths are the unstrained crystal's, and the bare levels the strained film's.", "bare_work_function_eV": 4.26}, "fit": "9 cells of TaAs(001) on 5 of NdTe(100), with [100] along [01-3], in 100.5 Å² and 112 atoms; the film is strained by −2.8% and −2.8% in the plane and +2.7% along its normal", "values": {"work_of_separation_J_per_m2": 1.18, "shortest_distance_across_A": 2.79, "contact_potential_eV": 1.2}, "standard_errors": {}, "definitions": {"work_of_separation_J_per_m2": "The energy to part the interface into two relaxed slabs, with the film still strained.", "shortest_distance_across_A": "The shortest distance between an atom of the substrate and one of the film.", "contact_potential_eV": "The film's work function less the substrate's, on the bare faces that join."}, "search": ["the learned potential PET-MAD, with D3's dispersion, relaxed 32 placings, and has a work of separation of 2.40 J/m² for the first joined cell, against its own bare slabs", "NdTe ends, before relaxing and in one cell of its face, in NdTe, NdTe at 3.2 Å", "TaAs ends, before relaxing and in one cell of its face, in Ta, As at 1.0 Å, Ta at 2.9 Å", "the potential has no spin, and was given La in place of Nd"], "other_endings": [], "bonding": "shortest distance across 2.79 Å (As–Nd, the film's atom first); contacts within 1.17 times their covalent radii and 0.7 Å of both atoms' shortest: As–Nd 11.9 per nm² at 2.79–3.47 Å, Ta–Nd 1.0 per nm² at 3.24 Å", "structure": {"cell_A": [[4.482, 8.965, 0.0], [-8.965, 4.482, 0.0], [0.0, 0.0, 38.4]], "symbols": "Nd Te Nd Te Nd Te Nd Te Nd Te Nd Te Nd Te Nd Te Nd Te Nd Te Nd Te Nd Te Nd Te Nd Te Nd Te Nd Te Nd Te Nd Te Nd Te Nd Te As Ta As Ta As Ta As Ta As Ta As Ta As Ta As Ta As Ta As Ta As Ta As Ta As Ta As Ta As Ta As Ta As Ta As Ta As Ta As Ta As Ta As Ta As Ta As Ta As Ta As Ta As Ta As Ta As Ta As Ta As Ta As Ta As Ta As Ta As Ta As Ta", "substrate_atoms": 40, "positions_from_the_learned_potential_A": [[-2.24, 6.72, 8.13], [-4.48, 4.48, 7.67], [-4.48, 4.48, 11.04], [-2.24, 6.72, 11.22], [-2.24, 6.72, 14.55], [-4.48, 4.48, 14.2], [-4.48, 4.49, 17.25], [-2.24, 6.73, 17.79], [-2.24, 11.21, 8.13], [-4.48, 8.96, 7.67], [-4.48, 8.96, 11.04], [-2.24, 11.2, 11.22], [-2.24, 11.21, 14.55], [-4.48, 8.96, 14.2], [-4.48, 8.97, 17.25], [-2.24, 11.21, 17.79], [-6.72, 6.72, 8.13], [-8.96, 4.48, 7.67], [-4.48, 13.44, 11.04], [-6.72, 6.72, 11.22], [-6.72, 6.72, 14.55], [-8.96, 4.48, 14.2], [-0.0, 0.0, 17.25], [-6.73, 6.73, 17.79], [2.25, 6.72, 8.13], [0.0, 4.48, 7.67], [0.0, 4.48, 11.04], [2.24, 6.72, 11.22], [2.24, 6.72, 14.55], [0.0, 4.48, 14.2], [-0.0, 4.49, 17.25], [2.24, 6.73, 17.79], [-2.24, 2.24, 8.13], [0.0, 8.96, 7.67], [0.0, 8.96, 11.04], [-2.24, 2.24, 11.22], [-2.24, 2.24, 14.55], [0.0, 8.96, 14.2], [-0.0, 8.97, 17.25], [-2.24, 2.24, 17.79], [-6.78, 4.01, 30.73], [-4.54, 4.76, 29.73], [-3.04, 11.49, 27.71], [-5.28, 3.27, 26.68], [-1.55, 10.74, 24.74], [-3.79, 2.52, 23.71], [-3.79, 9.99, 20.86], [1.44, 9.25, 21.98], [-5.29, 7.0, 30.73], [-3.04, 7.74, 29.73], [-6.03, 5.51, 27.71], [-3.79, 6.26, 26.68], [-4.53, 4.76, 24.74], [-2.29, 5.51, 23.71], [2.19, 7.01, 20.86], [-3.04, 7.75, 21.98], [-3.79, 9.99, 30.73], [-1.55, 10.73, 29.73], [-4.53, 8.5, 27.71], [-2.29, 9.25, 26.68], [-3.04, 7.75, 24.74], [-0.8, 8.5, 23.71], [0.69, 4.02, 20.86], [-6.03, 9.25, 21.98], [-3.79, 2.52, 30.73], [-1.55, 3.26, 29.73], [-0.05, 9.99, 27.71], [-2.29, 1.78, 26.68], [1.44, 9.25, 24.74], [-0.8, 1.03, 23.71], [-5.28, 7.01, 20.86], [-7.52, 6.26, 21.98], [-2.3, 5.5, 30.73], [-0.06, 6.25, 29.73], [-3.04, 4.02, 27.71], [-0.8, 4.76, 26.68], [-1.55, 3.27, 24.74], [0.69, 4.02, 23.71], [-2.29, 5.51, 20.86], [-4.53, 4.76, 21.98], [-0.8, 8.49, 30.73], [1.44, 9.24, 29.73], [-1.55, 7.01, 27.71], [0.69, 7.75, 26.68], [-0.05, 6.26, 24.74], [2.19, 7.01, 23.71], [-0.8, 8.5, 20.86], [-0.05, 6.26, 21.98], [-0.8, 1.02, 30.73], [-7.53, 6.25, 29.73], [2.94, 8.5, 27.71], [-8.27, 4.76, 26.68], [-4.53, 12.24, 24.74], [-6.78, 4.02, 23.71], [-6.78, 4.02, 20.86], [-1.55, 10.74, 21.98], [0.69, 4.01, 30.73], [-6.03, 9.24, 29.73], [-0.05, 2.52, 27.71], [-6.78, 7.75, 26.68], [-7.52, 6.26, 24.74], [-5.28, 7.01, 23.71], [-0.8, 1.03, 20.86], [-4.53, 12.24, 21.98], [2.18, 7.0, 30.73], [-4.54, 12.23, 29.73], [1.44, 5.51, 27.71], [-5.28, 10.74, 26.68], [-6.03, 9.25, 24.74], [-3.79, 9.99, 23.71], [-3.79, 2.52, 20.86], [-1.55, 3.27, 21.98]], "relaxed_positions_A": [[-2.24, 6.72, 8.13], [-4.48, 4.48, 7.67], [-4.48, 4.48, 11.04], [-2.24, 6.72, 11.22], [-2.25, 6.72, 14.3], [-4.48, 4.47, 14.34], [-4.42, 4.5, 18.55], [-2.27, 6.86, 17.39], [-2.24, 11.21, 8.13], [-4.48, 8.96, 7.67], [-4.48, 8.96, 11.04], [-2.24, 11.2, 11.22], [-2.23, 11.19, 14.34], [-4.48, 8.95, 14.38], [-4.58, 8.83, 18.24], [-2.15, 11.1, 17.46], [-6.72, 6.72, 8.13], [-8.96, 4.48, 7.67], [-4.48, 13.44, 11.04], [-6.72, 6.72, 11.22], [-6.72, 6.7, 14.33], [-8.96, 4.47, 14.38], [0.09, -0.13, 18.29], [-6.85, 6.68, 17.45], [2.25, 6.72, 8.13], [0.0, 4.48, 7.67], [0.0, 4.48, 11.04], [2.24, 6.72, 11.22], [2.25, 6.72, 14.28], [0.01, 4.48, 14.4], [-0.16, 4.64, 18.11], [2.29, 6.67, 17.37], [-2.24, 2.24, 8.13], [0.0, 8.96, 7.67], [0.0, 8.96, 11.04], [-2.24, 2.24, 11.22], [-2.23, 2.24, 14.31], [0.01, 8.95, 14.39], [0.21, 9.0, 18.19], [-2.14, 2.27, 17.41], [-6.8, 4.03, 30.52], [-4.55, 4.78, 29.52], [-3.06, 11.51, 27.51], [-5.3, 3.29, 26.48], [-1.56, 10.76, 24.54], [-3.81, 2.55, 23.5], [-3.8, 10.05, 20.67], [1.43, 9.25, 21.76], [-5.3, 7.02, 30.52], [-3.06, 7.76, 29.52], [-6.04, 5.53, 27.51], [-3.8, 6.28, 26.48], [-4.55, 4.79, 24.53], [-2.3, 5.53, 23.5], [2.19, 7.04, 20.65], [-3.08, 7.75, 21.79], [-3.81, 10.01, 30.52], [-1.57, 10.75, 29.52], [-4.55, 8.52, 27.51], [-2.31, 9.27, 26.48], [-3.05, 7.76, 24.54], [-0.81, 8.52, 23.52], [0.72, 4.01, 20.7], [-6.04, 9.28, 21.77], [-3.81, 2.54, 30.52], [-1.57, 3.28, 29.52], [-0.07, 10.01, 27.51], [-2.31, 1.8, 26.48], [1.43, 9.27, 24.53], [-0.81, 1.05, 23.52], [-5.26, 7.02, 20.58], [-7.51, 6.27, 21.8], [-2.31, 5.52, 30.52], [-0.07, 6.27, 29.52], [-3.06, 4.04, 27.51], [-0.81, 4.78, 26.48], [-1.57, 3.29, 24.54], [0.67, 4.04, 23.52], [-2.29, 5.51, 20.57], [-4.56, 4.79, 21.77], [-0.82, 8.51, 30.52], [1.42, 9.26, 29.52], [-1.56, 7.03, 27.51], [0.68, 7.77, 26.48], [-0.07, 6.28, 24.53], [2.16, 7.03, 23.52], [-0.89, 8.5, 20.71], [-0.06, 6.28, 21.74], [-0.82, 1.04, 30.52], [-7.54, 6.27, 29.52], [2.92, 8.52, 27.51], [-8.29, 4.78, 26.48], [-4.55, 12.25, 24.53], [-6.79, 4.04, 23.51], [-6.8, 4.05, 20.58], [-1.57, 10.78, 21.8], [0.67, 4.03, 30.52], [-6.05, 9.26, 29.52], [-0.07, 2.54, 27.51], [-6.79, 7.77, 26.48], [-7.54, 6.28, 24.54], [-5.3, 7.02, 23.51], [-0.83, 1.08, 20.69], [-4.55, 12.25, 21.78], [2.17, 7.02, 30.52], [-4.55, 12.25, 29.52], [1.43, 5.53, 27.51], [-5.3, 10.76, 26.48], [-6.06, 9.27, 24.53], [-3.8, 10.01, 23.52], [-3.8, 2.49, 20.61], [-1.58, 3.3, 21.78]], "largest_force_eV_per_A": 0.068}, "notes_on_the_results": {"warnings": ["TaAs has few states at its Fermi level, which its faces, strain or doping can therefore move, and it's calculated without spin–orbit coupling.", "The joined cell has rearranged, moving an atom of Ta in TaAs by 2.1 Å, and another search could end elsewhere.", "Alone, the slab of TaAs has rearranged, moving an atom of Ta by 2.1 Å, much as in the joined cell. Its bare levels are that slab's, and the work is measured against it.", "The 4f electrons of Nd are held in the core, as for a trivalent atom. The earlier builds, which ran the first relaxations and any first HSE06 run, had pslibrary's PAW files with an added f projector that was set by agreement with VASP.", "The new slab is one more start, and not a search of the face's reconstructions, and the second joined cell is one more placing. A lower joined cell would have a higher work, and could have another line-up and dipole. The comparison with measurements had each search's own bare slabs and joined cell, so it doesn't test a work that is found this way."]}, "run_times": ["structure search with the learned potential PET-MAD and D3 (112 atoms): 139 s on 16 vCPUs (AMD EPYC).", "r²SCAN+rVV10 relaxation of a slab in our DFT code, 3 runs (40 to 112 atoms): 129 to 601 s each on 16 vCPUs (Intel Xeon).", "r²SCAN+rVV10 single point of a slab in our DFT code (112 atoms): 488 s on 60 vCPUs (Intel Xeon).", "r²SCAN+rVV10 single point of a slab in our DFT code, 2 runs (40 to 72 atoms): 129 to 614 s each on 16 vCPUs (Intel Xeon).", "r²SCAN+rVV10 single point of a slab in our DFT code, 2 runs (112 atoms): 319 to 352 s each on 32 vCPUs (AMD EPYC).", "r²SCAN+rVV10 single point of a slab in our DFT code, 3 runs (40 to 72 atoms): 104 to 334 s each on 16 vCPUs (AMD EPYC, Intel Xeon).", "r²SCAN+rVV10 relaxation of a slab in our DFT code (72 atoms): 223 s on 8 vCPUs (AMD EPYC).", "search of a film's placings with the learned potential PET-MAD and D3 (112 atoms): 58 s on 16 vCPUs (AMD EPYC).", "r²SCAN+rVV10 relaxation of a slab in our DFT code (112 atoms): 576 s on 16 vCPUs (AMD EPYC)."]}